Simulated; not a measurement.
{"formula": "Zr4PN2", "space_group": "Cmcm", "property": "plasma frequency and Fermi velocity", "method": {"name": "r²SCAN", "program": "The DFT code and BoltzTraP2 26.3.1", "known_error": "In our tests on 28 metals, its plasma frequencies missed the measured ones by 13% in the median and were mostly too high, most of all in the magnets Fe and FeSn, at 1.7 and 2.6 times the measured."}, "notes": ["BoltzTraP2 interpolated the bands from 190 irreducible k-points. The sums over the Fermi surface are at 300 K, without spin–orbit coupling. The plasma frequency is Drude's, unscreened. All electrons are taken to have one mean free path λ, which isn't calculated. Correlations that make electrons heavier are left out."], "values": {"plasma_frequency_eV": 3.24, "rms_fermi_velocity_1e5_m_per_s": 3.97, "resistivity_times_mean_free_path_1e-16_ohm_m2": 20.0, "lowest_plasma_frequency_eV": 2.63, "highest_plasma_frequency_eV": 3.97, "resistivity_times_mean_free_path_along_best_axis_1e-16_ohm_m2": 13.2, "resistivity_times_mean_free_path_along_worst_axis_1e-16_ohm_m2": 28.8}, "structure": {"cell": {"a": 3.394, "b": 10.863, "c": 11.417}, "sites": [["Zr", "4a", 0, 0, 0], ["Zr", "4c", 0, 0.4279, 0.25], ["Zr", "8f", 0, 0.2718, 0.6099], ["P", "4c", 0, 0.1085, 0.25], ["N", "8f", 0, 0.3644, 0.0634]], "relaxed_in": "r²SCAN", "starting_structure": "a calculated one from the Alexandria database"}, "ground_state": {"method": "r²SCAN", "program": "dft", "energy_above_hull_meV_per_atom": 97, "magnetic_order": "none"}, "notes_on_the_results": {"notes": ["The plasma frequency is 3.97 eV along a, 2.97 along c and 2.63 along b, with a root mean square of 3.24. On their own k-mesh, these sums have 0.38 states per eV and atom at the Fermi level.", "The resistivity times λ is 13.2 × 10⁻¹⁶ Ω m² along a, 25.5 along c and 28.8 along b, with a harmonic mean of 20.0."]}, "run_times": {"this_property": ["r²SCAN single point with band energies, 3 runs (14 atoms, 216 k-points): from 12 s (bands at 90 k-points) to 16 s (bands at 320 k-points) on 16 vCPUs, summing to 40 s.", "BoltzTraP2, band interpolation and Boltzmann transport, 2 runs (14 atoms): 3 s (6 bands, 90 irreducible k-points) and 3 s (7 bands, 190 irreducible k-points) on 4 vCPUs (AMD EPYC).", "Together these used 11 vCPU-minutes."]}}